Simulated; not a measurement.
{"formula": "CdAsP", "space_group": "I2_12_12_1", "property": "point defect", "of": {"defect": "Si on P's site"}, "method": {"name": "HSE06 supercell at one k-point, with the atoms held where r²SCAN left them after a search in PBEsol, and corrected for its size", "program": "VASP 6.6.1, with our DFT code for the band gap and the permittivities, our DFT code for the step to the valence-band top, and pydefect 0.10.1 for the correction", "known_error": "Only two deep acceptors' levels were checked, which were 0.06 and 0.13 eV deeper than measured. Any check of this hybrid's levels against measurement, here or in the notes, used r²SCAN's step from the supercell's highest filled level to the valence-band top. None was repeated with the hybrid's own step, which is used here. That step is calculated in our DFT code, and is taken to be the same in VASP."}, "notes": ["Charges from +3 to −1 were calculated, in a supercell of 48 atoms whose images lie 11.2 Å apart. There, at one mean-value k-point, away from Γ, VASP relaxed 16 defect structures with PBEsol, and then, with r²SCAN, the best at each charge that the defect held. A relaxation stops, often at its first step in the second functional, once it is predicted to gain under 4 meV more in the first or 8 meV in the second, and that gain is counted. One that runs out of steps may have up to 50 meV left. The size correction (after Kumagai and Oba) uses a static permittivity of 13.0 to 17.0 by axis.", "Only the nearest neighbours are listed, so longer bonds may be left out."], "values": {"host_band_gap_eV": 1.15, "stable_charges": [1, -1], "further_charges_may_be_stable": true, "transition_levels": [{"charges": "+1/-1", "above_valence_band_eV": 0.29, "below_conduction_band_eV": 0.86}]}, "structure": {"cell": {"a": 4.594, "b": 7.627, "c": 8.175}, "sites": [["Cd", "4a", 0.1351, 0, 0.25], ["As", "4b", 0.25, 0.5579, 0], ["P", "4c", 0, 0.25, 0.6711]], "relaxed_in": "r²SCAN", "starting_structure": "a calculated one from the Materials Project"}, "ground_state": {"method": "r²SCAN", "program": "our DFT code", "energy_above_hull_meV_per_atom": 30, "magnetic_order": "none"}, "notes_on_the_results": {"notes": ["VASP then ran HSE06 on five of the defect's structures and on the perfect cell, with the atoms held. Those are the states that were stable in r²SCAN or might become so, and the hybrid hasn't tested any other charge. The valence-band top is the perfect cell's highest level, moved by HSE06's own step from its k-point to the true top, and the gap of 1.1 eV is HSE06's by our DFT code. The step from the perfect cell's highest filled level to the valence-band top is 0.31 eV, by two HSE06 runs in our DFT code on r²SCAN's structures: the perfect supercell at its one k-point, and the crystal's own cell on a k-mesh. Having only one k-point shifts that level, usually downwards through the exact exchange, and counting the step from it cancels that error.", "As the Fermi level rises through the gap, the defect's charge goes from +1 to −1. (+1/−1) lies 0.29 eV above the valence-band top and 0.86 eV below the conduction-band bottom. It takes more than one electron at once, but there the charge 0 lies 0.06 eV higher, so near that a negative U isn't shown.", "Counting from the valence-band top, the study from r²SCAN's energies, in the same gap, has (+1/−1) at 0.25 eV.", "At a charge of −1, it has 2 As at 2.38 Å and 2 Cd at 2.55 Å, where P had 2 As at 2.33 Å and 2 Cd at 2.62 Å. At a charge of +1, it has 2 As at 2.32 to 2.35 Å, 1 P at 2.45 Å and 1 Cd at 2.52 Å, where P had 2 As at 2.33 Å and 2 Cd at 2.62 Å (of which 1 Cd is now 3.69 Å away), and lies 0.9 Å off the site.", "The remaining notes are on the crystal's structure and ground state.", "At its size, the gap in r²SCAN is typically 20 to 40% too narrow, by our tests, and can be under half the real one."]}, "run_times": {"this_property": ["Our DFT code, r²SCAN single point (6 atoms, 75 k-points): 4 s on 4 vCPUs (AMD EPYC 9R45).", "Our DFT code, HSE06 single point with band energies (6 atoms, 144 k-points, bands at 2 k-points): 67 s on 16 vCPUs (Intel Xeon).", "Our DFT code, r²SCAN single point with band energies (6 atoms, 144 k-points, bands at 4 k-points): 5 s on 4 vCPUs (AMD EPYC).", "Our DFT code, r²SCAN DFPT Γ-point phonons, permittivity and Born charges with their ground state (6 atoms, 160 k-points, 640-point k-mesh for the density and further k-points of its own for the field's response): 50 s on 16 vCPUs (AMD EPYC).", "pydefect, finite-size charge corrections, 21 runs: 2 to 3 s each on 4 vCPUs (AMD EPYC), summing to 50 s.", "Our DFT code, HSE06 single point of the perfect supercell for the step to the valence-band top (48 atoms, 1 k-point): 48 s on 16 vCPUs (Intel Xeon).", "Our DFT code, HSE06 single point with band edges for the step to the valence-band top (6 atoms, 150 k-points): 54 s on 16 vCPUs (Intel Xeon).", "Its runs, timed or not, include those on the perfect crystal, and the semilocal search for the defect's structures."]}}